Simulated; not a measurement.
{"material": "amorphous Nb₂O₅ on Ga₂AsP", "family": "amorphous insulators on silicon, germanium and other cubic channels", "design": {"channel": "Ga2AsP", "host": "Nb", "guest": null, "share": 0.5, "nitrogen": 0}, "what": "one periodic stack of amorphous Nb₂O₅ and Ga₂AsP(001), with two interfaces", "formula": "Ga48Nb34As20O97P20", "method": "A stack is periodic, with two abrupt interfaces on Ga₂AsP(001), and has no native oxide, interlayer, hydrogen or fixed charge. Both of the channel's faces end in Ga. The insulator has just enough extra anions to take the electrons of the faces' cut bonds. The channel is an unstrained, ordered cell of eight atoms, and not a random alloy. The insulator was melted and quenched between the faces by the learned potential PET-MAD, with every mass set to 25 u, under restraints that keep the channel whole, its back bonds free of anions, the anions apart and the film unpolarised. Then r²SCAN relaxed it for up to about eight steps at one k-point, with the channel's inner planes held, and lined up the two sides by the potentials at their atoms. The insulator's edges are medians over 6 cells of the glass alone, which PET-MAD quenched and r²SCAN relaxed. They are from PBE0 with 1/ε∞ of exact exchange, in one snapshot of PET-MAD's zero-point and 300 K vibrations. The channel's edges are HSE06's at r²SCAN's lattice, with the valence edge raised as spin–orbit coupling raises r²SCAN's. The code is our DFT code, but for the channel's lattice and spin–orbit shift and the glass's ε∞, which are VASP's.", "check_against_measurements": {"summary": "This method failed its check, against internal photoemission from one group on 12 channels and photoemission from seven groups on silicon. Between channels, a change in the insulator's conduction edge over the channel's valence edge was 0.68 eV off (root mean square), where 0.5 was allowed and predicting no change gives 0.70. A change of insulator was 0.69 eV off for electrons, against 0.64, and 0.87 for holes, against 0.92. Without silica, both were about twice as far off as predicting no change. Against internal photoemission, the conduction edges of insulators other than silica lay 0.5 eV too low on silicon, on average, and 0.5 eV too high on germanium. Barriers for holes were 0.7 eV too high on average, and Al₂O₃'s and HfO₂'s on silicon 0.9 to 2.3 eV too high. Nine of the alloy channels weren't compared, SiGe among them. The channel's gap, which the barrier for electrons subtracts, is unchecked, as are the density, the permittivity and the bonds.", "properties": {}}, "caveats": ["The potential feels no long-range field, and it sets where the ions near the interface end up, and so the interface's dipole. Melting eight pairs again in r²SCAN moved their mean barriers by up to 0.7 eV, and the standard errors leave that out.", "A stack has a gap if r²SCAN gives it over 0.3 eV at its one k-point. The others are averaged in, and the mean is unsound if they are the majority.", "By our own rule, a cell is partly crystallised if its cations' strongest Bragg peak is over half a perfect crystal's. Glassy ones have 0.15 to 0.4 of it, and some lie between.", "The hybrid's gaps of these glasses can miss those of real films by about 2 eV either way. Silica's is 9.9 eV against a measured 8.9 (Afanas'ev and Stesmans, 2000)."], "this_stack": {"electron_barrier_ev": 0.351, "hole_barrier_ev": 3.102, "r2scan_gap_at_one_k_point_ev": 1.534}, "mean_of_all_stacks": {"electron_barrier_ev": 0.111, "hole_barrier_ev": 3.342, "percent_with_a_gap": 90.0}, "partly_crystallised": false, "strongest_bragg_peak_of_the_cations": 0.213, "mean_atom_of_the_channel_faces": {"bonds_to_insulator_anions": 2.0, "bonds_to_insulator_cations": 0.062, "bonds_along_the_face": 0.0, "share_with_under_four_bonds": 0.0}, "largest_force_left_ev_angstrom": 0.572, "quench_ps": 13.8, "structure_from_learned_potential": {"lattice_angstrom": [[11.115, 0.0, 0.0], [0.0, 11.115, 0.0], [0.0, 0.0, 37.247]], "sites_fractional": [["Ga", 0.99, 0.003, 0.3815], ["Ga", 0.2696, 0.281, 0.3684], ["Ga", 0.9964, 0.469, 0.3776], ["Ga", 0.2899, 0.7827, 0.3726], ["Ga", 0.5082, 0.9877, 0.3629], ["Ga", 0.7662, 0.2769, 0.3876], ["Ga", 0.4869, 0.4859, 0.3686], ["Ga", 0.757, 0.7945, 0.3759], ["P", 0.1233, 0.3773, 0.3332], ["As", 0.3782, 0.131, 0.3349], ["P", 0.1267, 0.8823, 0.3429], ["As", 0.3729, 0.6288, 0.3323], ["P", 0.6319, 0.3726, 0.3376], ["As", 0.8742, 0.1365, 0.341], ["P", 0.6344, 0.8704, 0.3286], ["As", 0.8774, 0.6302, 0.3449], ["Ga", 0.0022, 0.2464, 0.2993], ["Ga", 0.2422, 0.0023, 0.3001], ["Ga", 0.0053, 0.7502, 0.3028], ["Ga", 0.2436, 0.5027, 0.2971], ["Ga", 0.5125, 0.2557, 0.2984], ["Ga", 0.7565, 0.0103, 0.2988], ["Ga", 0.5053, 0.7459, 0.2959], ["Ga", 0.7469, 0.5055, 0.3017], ["P", 0.125, 0.125, 0.2611], ["As", 0.375, 0.375, 0.2611], ["P", 0.125, 0.625, 0.2611], ["As", 0.375, 0.875, 0.2611], ["P", 0.625, 0.125, 0.2611], ["As", 0.875, 0.375, 0.2611], ["P", 0.625, 0.625, 0.2611], ["As", 0.875, 0.875, 0.2611], ["Ga", 0.0044, 0.0, 0.2238], ["Ga", 0.2456, 0.25, 0.2238], ["Ga", 0.0044, 0.5, 0.2238], ["Ga", 0.2456, 0.75, 0.2238], ["Ga", 0.5044, 0.0, 0.2238], ["Ga", 0.7456, 0.25, 0.2238], ["Ga", 0.5044, 0.5, 0.2238], ["Ga", 0.7456, 0.75, 0.2238], ["P", 0.125, 0.375, 0.1865], ["As", 0.375, 0.125, 0.1865], ["P", 0.125, 0.875, 0.1865], ["As", 0.375, 0.625, 0.1865], ["P", 0.625, 0.375, 0.1865], ["As", 0.875, 0.125, 0.1865], ["P", 0.625, 0.875, 0.1865], ["As", 0.875, 0.625, 0.1865], ["Ga", 0.0044, 0.25, 0.1492], ["Ga", 0.2456, 0.0, 0.1492], ["Ga", 0.0044, 0.75, 0.1492], ["Ga", 0.2456, 0.5, 0.1492], ["Ga", 0.5044, 0.25, 0.1492], ["Ga", 0.7456, 0.0, 0.1492], ["Ga", 0.5044, 0.75, 0.1492], ["Ga", 0.7456, 0.5, 0.1492], ["P", 0.125, 0.125, 0.1119], ["As", 0.375, 0.375, 0.1119], ["P", 0.125, 0.625, 0.1119], ["As", 0.375, 0.875, 0.1119], ["P", 0.625, 0.125, 0.1119], ["As", 0.875, 0.375, 0.1119], ["P", 0.625, 0.625, 0.1119], ["As", 0.875, 0.875, 0.1119], ["Ga", 0.995, 0.01, 0.075], ["Ga", 0.2496, 0.2457, 0.0752], ["Ga", 0.0029, 0.5018, 0.0734], ["Ga", 0.2421, 0.7535, 0.0739], ["Ga", 0.5118, 0.994, 0.075], ["Ga", 0.7491, 0.2512, 0.0733], ["Ga", 0.4975, 0.5085, 0.0752], ["Ga", 0.7513, 0.7458, 0.0746], ["P", 0.1254, 0.3681, 0.0382], ["As", 0.3921, 0.1267, 0.039], ["P", 0.127, 0.896, 0.0402], ["As", 0.3648, 0.6267, 0.0335], ["P", 0.6343, 0.3967, 0.0416], ["As", 0.875, 0.1271, 0.0317], ["P", 0.6329, 0.8703, 0.0374], ["As", 0.8836, 0.6335, 0.0345], ["Ga", 0.0341, 0.2355, 0.9957], ["Ga", 0.2472, 0.0228, 0.0026], ["Ga", 0.9995, 0.7904, 0.0026], ["Ga", 0.2655, 0.4634, 0.9999], ["Ga", 0.514, 0.277, 0.0074], ["Ga", 0.7646, 0.973, 0.9958], ["Ga", 0.5205, 0.7353, 0.0016], ["Ga", 0.7328, 0.5253, 0.9986], ["O", 0.9318, 0.385, 0.8847], ["O", 0.1446, 0.3426, 0.4697], ["O", 0.4625, 0.5483, 0.6869], ["O", 0.306, 0.5389, 0.4676], ["O", 0.0719, 0.0542, 0.4225], ["O", 0.6205, 0.3128, 0.4141], ["Nb", 0.4905, 0.7295, 0.4234], ["O", 0.3425, 0.2187, 0.5692], ["O", 0.4881, 0.4199, 0.8645], ["O", 0.4939, 0.8027, 0.9566], ["Nb", 0.1411, 0.6358, 0.8683], ["O", 0.6455, 0.799, 0.8075], ["O", 0.851, 0.9175, 0.3989], ["O", 0.514, 0.2112, 0.514], ["O", 0.2305, 0.6863, 0.9102], ["O", 0.3085, 0.911, 0.8887], ["O", 0.4974, 0.6921, 0.4713], ["O", 0.6217, 0.6263, 0.9787], ["O", 0.7067, 0.437, 0.9009], ["Nb", 0.8225, 0.1506, 0.4898], ["O", 0.4184, 0.3248, 0.7179], ["O", 0.1712, 0.775, 0.8426], ["O", 0.3953, 0.3059, 0.461], ["O", 0.7479, 0.5503, 0.7677], ["Nb", 0.8457, 0.3385, 0.9269], ["O", 0.2804, 0.9109, 0.9687], ["O", 0.8929, 0.8894, 0.9759], ["Nb", 0.5707, 0.124, 0.8348], ["O", 0.9961, 0.6758, 0.8948], ["Nb", 0.7234, 0.3782, 0.7848], ["O", 0.2486, 0.129, 0.4885], ["Nb", 0.8883, 0.1698, 0.7481], ["O", 0.7482, 0.2643, 0.7454], ["O", 0.9719, 0.2652, 0.9519], ["Nb", 0.9458, 0.4181, 0.835], ["O", 0.7541, 0.2015, 0.9169], ["O", 0.572, 0.3598, 0.5762], ["O", 0.7788, 0.1911, 0.5367], ["O", 0.2818, 0.7938, 0.7063], ["O", 0.0721, 0.9218, 0.9154], ["Nb", 0.6574, 0.6907, 0.7703], ["O", 0.2035, 0.41, 0.9564], ["O", 0.7817, 0.7311, 0.9357], ["O", 0.2878, 0.6285, 0.7638], ["O", 0.4607, 0.2775, 0.6454], ["O", 0.3927, 0.7885, 0.8162], ["Nb", 0.355, 0.246, 0.5164], ["O", 0.8068, 0.1476, 0.4285], ["Nb", 0.6328, 0.5216, 0.8671], ["Nb", 0.5588, 0.2615, 0.4569], ["Nb", 0.442, 0.5531, 0.5031], ["O", 0.8643, 0.8858, 0.8848], ["O", 0.9012, 0.3423, 0.7886], ["Nb", 0.3699, 0.4079, 0.6752], ["O", 0.6628, 0.0033, 0.9569], ["O", 0.3226, 0.5884, 0.8477], ["O", 0.3024, 0.2869, 0.8975], ["O", 0.1198, 0.5051, 0.4106], ["Nb", 0.2895, 0.2658, 0.9462], ["O", 0.5762, 0.4442, 0.5005], ["Nb", 0.1294, 0.1719, 0.4552], ["Nb", 0.4213, 0.31, 0.7695], ["Nb", 0.3491, 0.64, 0.7172], ["Nb", 0.2981, 0.9153, 0.8383], ["O", 0.6191, 0.8634, 0.8909], ["O", 0.5625, 0.5875, 0.8142], ["O", 0.6355, 0.0607, 0.3863], ["Nb", 0.2116, 0.8461, 0.9279], ["O", 0.8535, 0.0607, 0.7877], ["O", 0.7217, 0.2904, 0.4804], ["O", 0.1888, 0.0498, 0.7062], ["Nb", 0.3228, 0.3987, 0.8546], ["Nb", 0.1616, 0.1787, 0.8074], ["Nb", 0.4267, 0.3289, 0.5997], ["O", 0.0636, 0.2775, 0.8319], ["Nb", 0.6831, 0.348, 0.5342], ["O", 0.0696, 0.7499, 0.9593], ["O", 0.5042, 0.6776, 0.7488], ["O", 0.8717, 0.0333, 0.7221], ["O", 0.7755, 0.4624, 0.8327], ["O", 0.1693, 0.0353, 0.8325], ["O", 0.326, 0.7013, 0.4148], ["O", 0.7611, 0.8046, 0.7454], ["O", 0.3576, 0.4069, 0.392], ["O", 0.8131, 0.4439, 0.9642], ["O", 0.8738, 0.838, 0.8118], ["O", 0.7902, 0.4499, 0.5448], ["Nb", 0.1923, 0.9089, 0.7348], ["O", 0.3603, 0.4408, 0.8008], ["O", 0.0246, 0.5589, 0.829], ["O", 0.0661, 0.1307, 0.7661], ["O", 0.2484, 0.5233, 0.6984], ["O", 0.7296, 0.6762, 0.8634], ["O", 0.4332, 0.6294, 0.5427], ["O", 0.9886, 0.1643, 0.4857], ["O", 0.5535, 0.5978, 0.4005], ["O", 0.2053, 0.2506, 0.4134], ["O", 0.6837, 0.008, 0.8367], ["O", 0.0373, 0.8611, 0.7488], ["O", 0.8883, 0.3755, 0.3994], ["O", 0.2696, 0.9404, 0.7747], ["Nb", 0.9328, 0.8003, 0.924], ["O", 0.9965, 0.2586, 0.7131], ["Nb", 0.1549, 0.216, 0.7167], ["O", 0.623, 0.2486, 0.9715], ["O", 0.5493, 0.1566, 0.8832], ["O", 0.6663, 0.2629, 0.8194], ["O", 0.5711, 0.0972, 0.4512], ["O", 0.4247, 0.8765, 0.3899], ["Nb", 0.5998, 0.1388, 0.9346], ["Nb", 0.7127, 0.0054, 0.4273], ["Nb", 0.6104, 0.7434, 0.9259], ["O", 0.7712, 0.9957, 0.4796], ["O", 0.343, 0.4522, 0.6223], ["O", 0.4268, 0.0193, 0.8331], ["O", 0.426, 0.1549, 0.9471], ["O", 0.4902, 0.1717, 0.7848], ["O", 0.3094, 0.2501, 0.8261], ["O", 0.649, 0.8282, 0.417], ["Nb", 0.4003, 0.6264, 0.8046], ["O", 0.347, 0.4061, 0.5254], ["O", 0.563, 0.4013, 0.7672], ["O", 0.2222, 0.2974, 0.6791], ["O", 0.1758, 0.4609, 0.8727], ["Nb", 0.2396, 0.4294, 0.4362], ["O", 0.1802, 0.1576, 0.9763], ["Nb", 0.7406, 0.84, 0.8513], ["Nb", 0.88, 0.9061, 0.7671], ["O", 0.3901, 0.355, 0.9839], ["O", 0.24, 0.2637, 0.7598], ["O", 0.5383, 0.62, 0.9004]]}, "structure_after_r2scan": {"lattice_angstrom": [[11.115, 0.0, 0.0], [0.0, 11.115, 0.0], [0.0, 0.0, 37.247]], "sites_fractional": [["Ga", 0.9815, 0.9928, 0.3796], ["Ga", 0.26, 0.2776, 0.3696], ["Ga", 0.9922, 0.4643, 0.3792], ["Ga", 0.2858, 0.7804, 0.374], ["Ga", 0.5051, 0.9828, 0.3646], ["Ga", 0.7488, 0.2923, 0.3795], ["Ga", 0.4726, 0.487, 0.3686], ["Ga", 0.7506, 0.7883, 0.3759], ["P", 0.1185, 0.376, 0.3338], ["As", 0.3748, 0.1286, 0.3369], ["P", 0.1236, 0.8789, 0.3423], ["As", 0.3651, 0.6298, 0.3321], ["P", 0.6194, 0.3799, 0.3354], ["As", 0.8671, 0.1348, 0.3413], ["P", 0.6301, 0.8679, 0.3289], ["As", 0.8761, 0.6281, 0.3454], ["Ga", 0.9989, 0.2434, 0.2994], ["Ga", 0.2411, 0.0007, 0.3002], ["Ga", 0.0041, 0.7479, 0.3025], ["Ga", 0.2394, 0.4995, 0.2971], ["Ga", 0.5065, 0.2499, 0.2982], ["Ga", 0.7526, 0.0078, 0.2988], ["Ga", 0.503, 0.7437, 0.296], ["Ga", 0.7479, 0.508, 0.3012], ["P", 0.125, 0.125, 0.2611], ["As", 0.375, 0.375, 0.2611], ["P", 0.125, 0.625, 0.2611], ["As", 0.375, 0.875, 0.2611], ["P", 0.625, 0.125, 0.2611], ["As", 0.875, 0.375, 0.2611], ["P", 0.625, 0.625, 0.2611], ["As", 0.875, 0.875, 0.2611], ["Ga", 0.0044, 0.0, 0.2238], ["Ga", 0.2456, 0.25, 0.2238], ["Ga", 0.0044, 0.5, 0.2238], ["Ga", 0.2456, 0.75, 0.2238], ["Ga", 0.5044, 0.0, 0.2238], ["Ga", 0.7456, 0.25, 0.2238], ["Ga", 0.5044, 0.5, 0.2238], ["Ga", 0.7456, 0.75, 0.2238], ["P", 0.125, 0.375, 0.1865], ["As", 0.375, 0.125, 0.1865], ["P", 0.125, 0.875, 0.1865], ["As", 0.375, 0.625, 0.1865], ["P", 0.625, 0.375, 0.1865], ["As", 0.875, 0.125, 0.1865], ["P", 0.625, 0.875, 0.1865], ["As", 0.875, 0.625, 0.1865], ["Ga", 0.0044, 0.25, 0.1492], ["Ga", 0.2456, 0.0, 0.1492], ["Ga", 0.0044, 0.75, 0.1492], ["Ga", 0.2456, 0.5, 0.1492], ["Ga", 0.5044, 0.25, 0.1492], ["Ga", 0.7456, 0.0, 0.1492], ["Ga", 0.5044, 0.75, 0.1492], ["Ga", 0.7456, 0.5, 0.1492], ["P", 0.125, 0.125, 0.1119], ["As", 0.375, 0.375, 0.1119], ["P", 0.125, 0.625, 0.1119], ["As", 0.375, 0.875, 0.1119], ["P", 0.625, 0.125, 0.1119], ["As", 0.875, 0.375, 0.1119], ["P", 0.625, 0.625, 0.1119], ["As", 0.875, 0.875, 0.1119], ["Ga", 0.9972, 0.0069, 0.0745], ["Ga", 0.2519, 0.2427, 0.0744], ["Ga", 0.0041, 0.5005, 0.0735], ["Ga", 0.2423, 0.7519, 0.074], ["Ga", 0.5114, 0.9944, 0.0746], ["Ga", 0.7488, 0.2492, 0.0729], ["Ga", 0.5007, 0.504, 0.0746], ["Ga", 0.7517, 0.7442, 0.0743], ["P", 0.1235, 0.3647, 0.038], ["As", 0.3929, 0.123, 0.0363], ["P", 0.1262, 0.8898, 0.0384], ["As", 0.364, 0.6225, 0.0341], ["P", 0.6319, 0.3885, 0.0392], ["As", 0.872, 0.12, 0.0313], ["P", 0.6312, 0.8671, 0.0369], ["As", 0.8827, 0.6295, 0.0337], ["Ga", 0.0291, 0.2303, 0.9962], ["Ga", 0.2457, 0.0155, 0.0005], ["Ga", 0.9961, 0.7847, 0.0003], ["Ga", 0.2643, 0.4606, 0.0004], ["Ga", 0.518, 0.2683, 0.0009], ["Ga", 0.7627, 0.9635, 0.9944], ["Ga", 0.5173, 0.7313, 0.002], ["Ga", 0.7312, 0.5205, 0.9976], ["O", 0.9104, 0.3643, 0.8859], ["O", 0.1693, 0.3142, 0.477], ["O", 0.4301, 0.5014, 0.6848], ["O", 0.2966, 0.5295, 0.4714], ["O", 0.0687, 0.0374, 0.4203], ["O", 0.6215, 0.3054, 0.4144], ["Nb", 0.4884, 0.7207, 0.4245], ["O", 0.3042, 0.203, 0.5613], ["O", 0.4728, 0.3963, 0.8635], ["O", 0.4814, 0.7897, 0.956], ["Nb", 0.1269, 0.6052, 0.8682], ["O", 0.6233, 0.7705, 0.8053], ["O", 0.847, 0.9078, 0.3981], ["O", 0.4825, 0.1923, 0.5104], ["O", 0.2167, 0.6593, 0.9075], ["O", 0.2915, 0.8713, 0.8841], ["O", 0.497, 0.6695, 0.4714], ["O", 0.6163, 0.6209, 0.9787], ["O", 0.686, 0.414, 0.9009], ["Nb", 0.8198, 0.1265, 0.4915], ["O", 0.363, 0.2819, 0.7121], ["O", 0.1516, 0.7395, 0.8397], ["O", 0.3927, 0.3082, 0.4593], ["O", 0.7271, 0.5186, 0.7662], ["Nb", 0.8258, 0.321, 0.9286], ["O", 0.2653, 0.9111, 0.9631], ["O", 0.8881, 0.8789, 0.9732], ["Nb", 0.5437, 0.0929, 0.8326], ["O", 0.9806, 0.655, 0.8937], ["Nb", 0.7021, 0.3467, 0.7815], ["O", 0.2488, 0.0951, 0.4817], ["Nb", 0.878, 0.1409, 0.7457], ["O", 0.7352, 0.2308, 0.7428], ["O", 0.9509, 0.2481, 0.9537], ["Nb", 0.921, 0.3832, 0.8354], ["O", 0.746, 0.1794, 0.9113], ["O", 0.5491, 0.3351, 0.5732], ["O", 0.7711, 0.1717, 0.5385], ["O", 0.2613, 0.7721, 0.7077], ["O", 0.0603, 0.9045, 0.9112], ["Nb", 0.6378, 0.6614, 0.7679], ["O", 0.1988, 0.4039, 0.9572], ["O", 0.7693, 0.7196, 0.9339], ["O", 0.2734, 0.5637, 0.757], ["O", 0.4131, 0.2632, 0.6342], ["O", 0.3658, 0.7478, 0.8098], ["Nb", 0.3274, 0.2355, 0.5094], ["O", 0.8154, 0.1244, 0.4342], ["Nb", 0.6151, 0.4952, 0.8659], ["Nb", 0.5586, 0.2575, 0.4572], ["Nb", 0.442, 0.5353, 0.5044], ["O", 0.8484, 0.8638, 0.8809], ["O", 0.8763, 0.3112, 0.7875], ["Nb", 0.3286, 0.3786, 0.6642], ["O", 0.6561, 0.9921, 0.9561], ["O", 0.2991, 0.5528, 0.842], ["O", 0.3001, 0.2733, 0.8998], ["O", 0.1073, 0.4857, 0.4162], ["Nb", 0.2873, 0.2626, 0.9483], ["O", 0.5713, 0.4179, 0.4989], ["Nb", 0.1233, 0.1489, 0.4539], ["Nb", 0.404, 0.281, 0.7623], ["Nb", 0.3187, 0.6063, 0.7111], ["Nb", 0.2765, 0.8776, 0.8342], ["O", 0.6075, 0.838, 0.8887], ["O", 0.5442, 0.5552, 0.8112], ["O", 0.6349, 0.0543, 0.3872], ["Nb", 0.1945, 0.8259, 0.9262], ["O", 0.846, 0.0337, 0.7855], ["O", 0.7195, 0.2686, 0.4823], ["O", 0.1897, 0.0404, 0.7047], ["Nb", 0.3067, 0.3675, 0.8538], ["Nb", 0.1366, 0.1464, 0.8072], ["Nb", 0.3871, 0.3259, 0.5864], ["O", 0.0285, 0.236, 0.8313], ["Nb", 0.6754, 0.3242, 0.5355], ["O", 0.0648, 0.7371, 0.9569], ["O", 0.4866, 0.6472, 0.7466], ["O", 0.8595, 0.0044, 0.7196], ["O", 0.7487, 0.4249, 0.8319], ["O", 0.1496, 0.9985, 0.8304], ["O", 0.3237, 0.6932, 0.4155], ["O", 0.7441, 0.776, 0.7438], ["O", 0.3473, 0.4042, 0.3933], ["O", 0.8103, 0.4463, 0.9613], ["O", 0.8541, 0.8108, 0.8086], ["O", 0.7787, 0.4288, 0.5471], ["Nb", 0.1763, 0.8955, 0.7327], ["O", 0.358, 0.397, 0.7997], ["O", 0.9999, 0.5213, 0.8292], ["O", 0.0592, 0.094, 0.763], ["O", 0.2108, 0.5192, 0.6865], ["O", 0.7149, 0.6491, 0.8596], ["O", 0.4482, 0.613, 0.5437], ["O", 0.9883, 0.1432, 0.4869], ["O", 0.5506, 0.5927, 0.3997], ["O", 0.1919, 0.2449, 0.4143], ["O", 0.6608, 0.9818, 0.8324], ["O", 0.024, 0.8346, 0.7462], ["O", 0.8758, 0.3715, 0.3973], ["O", 0.2542, 0.9155, 0.7731], ["Nb", 0.9192, 0.7849, 0.9203], ["O", 0.9921, 0.2344, 0.7146], ["Nb", 0.1548, 0.2043, 0.716], ["O", 0.6386, 0.2457, 0.9668], ["O", 0.5324, 0.1242, 0.8817], ["O", 0.631, 0.234, 0.8145], ["O", 0.5701, 0.0935, 0.451], ["O", 0.4195, 0.872, 0.3913], ["Nb", 0.598, 0.1255, 0.932], ["Nb", 0.7107, 0.9978, 0.4282], ["Nb", 0.5964, 0.7245, 0.926], ["O", 0.757, 0.9768, 0.4823], ["O", 0.3049, 0.4429, 0.6149], ["O", 0.4069, 0.9834, 0.8305], ["O", 0.4325, 0.1591, 0.9514], ["O", 0.4539, 0.1405, 0.781], ["O", 0.2751, 0.2166, 0.8311], ["O", 0.6447, 0.8193, 0.4175], ["Nb", 0.3825, 0.586, 0.7989], ["O", 0.3507, 0.3954, 0.5309], ["O", 0.5483, 0.3642, 0.7566], ["O", 0.1815, 0.2876, 0.6726], ["O", 0.1583, 0.4286, 0.8712], ["Nb", 0.2373, 0.4186, 0.4393], ["O", 0.1757, 0.1546, 0.9767], ["Nb", 0.7212, 0.8121, 0.848], ["Nb", 0.866, 0.8778, 0.7637], ["O", 0.3918, 0.3599, 0.9828], ["O", 0.213, 0.2489, 0.7633], ["O", 0.5279, 0.6005, 0.8999]]}, "definitions": "The barrier for holes is the channel's valence edge less the insulator's, and that for electrons is the insulator's conduction edge less the channel's. By our own rule, the glass's valence edge passes over one filled level for every 20 anions, which in oxides usually puts it 0.2 to 0.7 eV under the highest, and with nitrogen can put it further. Its conduction edge passes over up to as many empty levels that are spread over fewer than ten atoms.", "run_times": ["r²SCAN and HSE06 on the channel's crystal in our DFT code (8 atoms): 49 s on 16 vCPUs (AMD EPYC).", "melt, quench and vibrations of the glass with PET-MAD, 6 runs (98 atoms): 1,696 to 1,790 s each on 4 vCPUs (Intel Xeon).", "r²SCAN relaxation of the glass in our DFT code, 6 runs (98 atoms): 217 to 749 s each on 16 vCPUs (AMD EPYC, Intel Xeon).", "levels of the glass in our DFT code, once with HSE06 and twice with dielectric-dependent PBE0, 6 runs (98 atoms): 242 to 459 s each on 16 vCPUs (AMD EPYC).", "melt and quench of the insulator on the channel with PET-MAD, 10 runs (219 atoms): 1,063 to 2,668 s each on 16 vCPUs (AMD EPYC).", "r²SCAN relaxation of the stack in our DFT code, 10 runs (219 atoms): 267 to 671 s each on 16 vCPUs (AMD EPYC, Intel Xeon)."]}